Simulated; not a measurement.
{"formula": "Ba2Cu2Ga", "space_group": "R-3m", "property": "orbital make-up of the electronic states", "method": {"name": "r²SCAN+rVV10, with Löwdin's projections of the states", "program": "our DFT code", "known_error": "In our tests on 61 crystals, our DFT code and VASP agreed within 0.05 eV on a centre and 1 point on a share nine times in ten, but another choice of orbitals often changes a share by 10 to 60% of itself, and typically moves a centre by 0.1 eV, or by 0.3 for an early metal's d and 0.7 for a metal's p."}, "notes": ["Our DFT code projects the states on free atoms' orbitals, made orthogonal by Löwdin's method, and our own script averages over energy, so counts and shares are approximate."], "caution": "Some of these results are doubtful; see the notes after them.", "values": {"filled_shells": null, "shares_at_the_fermi_level_percent": null}, "structure": {"cell": {"a": 4.278, "c": 28.274}, "sites": [["Ba", "6c", 0, 0, 0.4285], ["Cu", "6c", 0, 0, 0.3199], ["Ga", "3a", 0, 0, 0]], "relaxed_in": "r²SCAN+rVV10", "starting_structure": "a calculated one from the Alexandria database"}, "ground_state": {"method": "r²SCAN+rVV10", "program": "our DFT code", "energy_above_hull_meV_per_atom": 29, "magnetic_order": "ferromagnetic", "kind_of_order_is_decided_in_this_method": false}, "notes_on_the_results": {"notes": ["A run for this analysis departs from the ground state's: a moment differs by 0.31 μB. So one of the two isn't converged, or they are in different states. For that reason its figures, which follow, don't count as the crystal's values. Filled states per atom, of the shells that this analysis covers, with their centre, and in brackets their mean energies around the 10% and the 90% mark: Ba 5p, 6.0 electrons at −14.34 eV (−14.59 to −14.14); Cu 3d, 9.8 electrons at −3.21 eV (−4.03 to −2.42); Ga 4s, 1.5 electrons at −6.64 eV (−8.28 to −1.96); Ga 4p, 3.3 electrons at −2.41 eV (−5.59 to −0.30). Energies are from the Fermi level, and states are counted down to −12 eV, or −17 for Ba 5p, Ga 4s and Ga 4p. A shell may have gaps between its marks, and a little weight in a distant band can pull either one far out.", "A run for this analysis departs from the ground state's: a moment differs by 0.31 μB. So one of the two isn't converged, or they are in different states. For that reason its figures, which follow, don't count as the crystal's values. States at the Fermi level, per eV and per atom of each element: Ba 5d 0.785, Cu 3d 0.103, Ga 4s 0.039 and Ga 4p 0.538. So the states there are 55% Ba 5d, 7% Cu 3d, 1% Ga 4s, 19% Ga 4p and 18% in other orbitals. The d shell of Ba is wide enough to take in part of its neighbours' states, so its share can be too high. All the states, of both spins, per eV and atom: 0.574 at the Fermi level. Below it they average 0.796 over 0.3 eV and 0.590 over 1.5 eV, and above it 0.601 and 0.750. Within 1.5 eV of the Fermi level, and averaged over about 0.1 eV, that density is highest (1.03) at +0.50 eV, and stays above half of that from −0.78 to +1.08 eV. It is lowest (0.27) at the lower end of that range.", "The remaining notes are on the crystal's structure and ground state.", "An estimate puts this formula's other structure higher. It rests on a stored DFT result in our DFT code's r²SCAN, shifted by a fit to the scale of our DFT code's r²SCAN+rVV10. Only the shift depends on a structure that a learned potential relaxed.", "The magnetic order is undecided, since no order with opposed spins was tried. DFT often gives a metal weak moments that the real one lacks, so this one's may not be real."]}, "run_times": {"this_property": ["Our DFT code, r²SCAN+rVV10 single point with density of states, 4 runs (5 atoms, 18×18×18 k-mesh for the density of states, spin-polarised): from 39 s (10×10×10 k-mesh) to 3.3 min (15×15×15 k-mesh) on 16 vCPUs (AMD EPYC), summing to 8.2 min.", "Of these, the runs added for the analysis of the shells (methods run: r²SCAN+rVV10) used 77 vCPU-minutes.", "Of these, the runs added for the analysis of the Fermi level (methods run: r²SCAN+rVV10) used 54 vCPU-minutes.", "A calculation may also rest on runs that weren't added for it."]}}